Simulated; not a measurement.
{"formula": "TaAuAl", "space_group": "I4mm", "property": "plasma frequency and Fermi velocity", "method": {"name": "r²SCAN", "program": "The DFT code and BoltzTraP2 26.3.1", "known_error": "In our tests on 28 metals, its plasma frequencies missed the measured ones by 13% in the median and were mostly too high, most of all in the magnets Fe and FeSn, at 1.7 and 2.6 times the measured."}, "notes": ["BoltzTraP2 interpolated the bands from 918 irreducible k-points. The sums over the Fermi surface are at 300 K, without spin–orbit coupling. The plasma frequency is Drude's, unscreened. All electrons are taken to have one mean free path λ, which isn't calculated. Correlations that make electrons heavier are left out."], "values": {"plasma_frequency_eV": 4.34, "rms_fermi_velocity_1e5_m_per_s": 4.51, "resistivity_times_mean_free_path_1e-16_ohm_m2": 13.0, "lowest_plasma_frequency_eV": 3.23, "highest_plasma_frequency_eV": 4.8, "resistivity_times_mean_free_path_along_best_axis_1e-16_ohm_m2": 10.6, "resistivity_times_mean_free_path_along_worst_axis_1e-16_ohm_m2": 22.9}, "structure": {"cell": {"a": 2.969, "c": 11.201}, "sites": [["Ta", "2a", 0, 0, 0], ["Au", "2a", 0, 0, 0.3183], ["Al", "2a", 0, 0, 0.6671]], "relaxed_in": "r²SCAN", "starting_structure": "a calculated one from the Alexandria database"}, "ground_state": {"method": "r²SCAN", "program": "dft", "energy_above_hull_meV_per_atom": 86, "magnetic_order": "none"}, "notes_on_the_results": {"notes": ["The plasma frequency is 4.80 eV in the ab plane and 3.23 along c, with a root mean square of 4.34. On their own k-mesh, these sums have 0.58 states per eV and atom at the Fermi level.", "The resistivity times λ is 10.6 × 10⁻¹⁶ Ω m² in the ab plane and 22.9 along c, with a harmonic mean of 13.0."]}, "run_times": {"this_property": ["r²SCAN single point with band energies, 5 runs (3 atoms, 1,125 k-points): from 11 s (bands at 161 k-points) to 26 s (bands at 918 k-points) on 4 vCPUs (Intel Xeon), summing to 82 s.", "BoltzTraP2, band interpolation and Boltzmann transport, 3 runs (3 atoms, 3 bands): from 5 s (161 irreducible k-points) to 8 s (918 irreducible k-points) on 4 vCPUs (AMD EPYC), summing to 20 s.", "Together these used 6.8 vCPU-minutes."]}}